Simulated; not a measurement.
{"formula": "AgHg2BSe4", "space_group": "I-4", "property": "Seebeck coefficient against doping and temperature", "of": {"carriers": "electrons"}, "method": {"name": "Boltzmann equation at a constant relaxation time, on HSE06's bands with spin–orbit coupling, as our own script fitted them to its levels and r²SCAN's", "program": "The DFT code and BoltzTraP2 26.3.1", "known_error": "In our tests on five undoped semimetals at 300 K, it had the wrong sign in two, and missed the measured coefficients by 8 to 79 μV/K, while it gave another, Fe₂VAl, a false gap of about 1 eV. In later tests with the DFT code on ScAs and WSi₂, whose bands overlap by over 1 eV, it had the right signs, and missed their small coefficients by up to 7 μV/K. In our tests on 16 doped crystals with gaps under 1 eV in r²SCAN, it missed 66 measured coefficients by 20 μV/K in the median, and nine in ten by under 70."}, "notes": ["BoltzTraP2 interpolated the bands from 156 k-points that symmetry leaves distinct, and misses further points near the edges by about 2 meV.", "The undoped values hang on the gap, and the coefficient above all on the assumption that electrons and holes have the same relaxation time. At 300 and 600 K they hold only for a perfect crystal, since a real one's defects can outnumber so few carriers. At 300 K the coefficient can be tens of μV/K off, since the sums count no state over 18 kT from the Fermi level.", "Each mass is that of one parabolic band with as many electrons and the same conductivity or Seebeck coefficient. Those are of the electrons alone, and count the undoped crystal's own among them.", "The values without an axis are for grains of all orientations side by side.", "While one sign of carrier conducts, the coefficient depends on how the relaxation time changes with energy, and not on its length. The second set of values has scattering in proportion to the density of states, which in doped crystals missed measurements by more, nearly always falling short, and sometimes had the wrong sign.", "Doping only moves the Fermi level in the static crystal's bands, which is crude at 10²¹ per cm³. Phonon drag and polarons are left out, and whether the crystal can be so doped or so heated isn't calculated.", "The remaining notes are on the crystal's structure and ground state.", "r²SCAN+rVV10 puts Cu's and Ag's filled d levels too high, so such a compound's gap is typically 0.6 to 1.1 eV too narrow, and can close.", "With spin–orbit coupling a gap in r²SCAN+rVV10 is usually too narrow, so it needn't be nearer the real one than the gap without."], "caution": "Some of these results are doubtful; see the notes after them.", "structure": {"cell": {"a": 5.777, "c": 11.376}, "sites": [["Ag", "2a", 0, 0, 0], ["Hg", "2b", 0, 0, 0.5], ["Hg", "2c", 0, 0.5, 0.25], ["B", "2d", 0, 0.5, 0.75], ["Se", "8g", 0.1994, 0.2916, 0.8583]], "relaxed_in": "r²SCAN+rVV10", "starting_structure": "a calculated one from the Alexandria database"}, "values": {"net_doping_per_cm3": [1e+18, 1e+19, 1e+20, 1e+21], "seebeck_coefficient_microvolt_per_K": {"300 K": [-182, -58, null, null], "600 K": [-272, -113, null, null], "900 K": [-299, -161, null, null]}, "seebeck_coefficient_with_scattering_by_density_of_states_microvolt_per_K": {"300 K": [-130, -22, null, null], "600 K": [-208, -54, null, null], "900 K": [-247, -88, null, null]}, "seebeck_coefficient_by_axis_microvolt_per_K": {"a": {"300 K": [-182, -58, null, null], "600 K": [-272, -113, null, null], "900 K": [-302, -162, null, null]}, "c": {"300 K": [-182, -58, null, null], "600 K": [-272, -112, null, null], "900 K": [-292, -157, null, null]}}, "conductivity_over_relaxation_time_1e18_per_ohm_m_s": {"300 K": [0.31, 2.5, null, null], "600 K": [0.27, 2.3, null, null], "900 K": [0.29, 2.1, null, null]}, "conductivity_over_relaxation_time_by_axis_1e18_per_ohm_m_s": {"a": {"300 K": [0.35, 2.8, null, null], "600 K": [0.31, 2.6, null, null], "900 K": [0.32, 2.4, null, null]}, "c": {"300 K": [0.23, 1.8, null, null], "600 K": [0.2, 1.7, null, null], "900 K": [0.21, 1.5, null, null]}}, "undoped_seebeck_coefficient_microvolt_per_K": {"300 K": -718, "600 K": -406, "900 K": -269}, "undoped_seebeck_coefficient_with_scattering_by_density_of_states_microvolt_per_K": {"300 K": -972, "600 K": -503, "900 K": -321}, "undoped_seebeck_coefficient_by_axis_microvolt_per_K": {"a": {"300 K": -719, "600 K": -421, "900 K": -280}, "c": {"300 K": -714, "600 K": -362, "900 K": -240}}, "undoped_conductivity_over_relaxation_time_1e18_per_ohm_m_s": {"300 K": 7e-06, "600 K": 0.0083, "900 K": 0.13}, "undoped_conductivity_over_relaxation_time_by_axis_1e18_per_ohm_m_s": {"a": {"300 K": 7.9e-06, "600 K": 0.0093, "900 K": 0.14}, "c": {"300 K": 5.2e-06, "600 K": 0.0063, "900 K": 0.095}}, "undoped_carriers_of_each_sign_per_cm3": {"300 K": 18000000000000.0, "600 K": 2.6e+16, "900 K": 4.6e+17}, "fermi_level_above_the_conduction_band_bottom_eV": {"300 K": [0.03, 0.17, null, null], "600 K": [-0.02, 0.16, null, null], "900 K": [-0.09, 0.12, null, null]}, "conductivity_mass_in_electron_masses": {"300 K": [0.09, 0.11, null, null], "600 K": [0.1, 0.12, null, null], "900 K": [0.12, 0.13, null, null]}, "seebeck_mass_in_electron_masses": {"300 K": [0.082, 0.092, null, null], "600 K": [0.088, 0.096, null, null], "900 K": [0.096, 0.1, null, null]}, "highest_power_factor_over_relaxation_time_1e10_W_per_m_K2_s": {"300 K": 1.1, "600 K": 3.0, "900 K": 8.3}, "doping_at_that_power_factor_per_cm3": {"300 K": 2e+18, "600 K": 7e+18, "900 K": 9e+19}, "seebeck_coefficient_at_that_power_factor_microvolt_per_K": {"300 K": -138, "600 K": -136, "900 K": -83}, "with_a_coefficient_of_at_least_100_microvolt_per_K": {"highest_power_factor_over_relaxation_time_1e10_W_per_m_K2_s": {"900 K": 5.9}, "doping_at_that_power_factor_per_cm3": {"900 K": 3e+19}, "seebeck_coefficient_at_that_power_factor_microvolt_per_K": {"900 K": -101}}, "gap_of_these_bands_eV": 0.59}, "ground_state": {"method": "r²SCAN+rVV10", "program": "dft", "energy_above_hull_meV_per_atom": 49, "magnetic_order": "none"}, "notes_on_the_results": {"notes": ["The bands are r²SCAN's, corrected by a fit to HSE06's own levels at 37 k-points. Near the edges the fit misses a point that is left out of it by about 8 meV, on average.", "The bands have a gap of 0.59 eV, against a gap of 0.07 eV in r²SCAN with spin–orbit coupling. HSE06 was made self-consistent on a thin k-mesh, which can widen a narrow gap by about 0.05 eV.", "Within 0.3 eV of their bottom, the conduction bands have minima at Γ (one valley).", "The undoped crystal's own electrons and holes change the coefficient by 10 μV/K or more up to 10¹⁸ per cm³ at 900 K, and the second set's often at heavier doping and lower temperature too. Those values hang on the gap, and on giving electrons and holes the same relaxation time.", "A null Seebeck coefficient at one doping is where the Fermi level would lie over 0.5 eV beyond the gap, which wasn't calculated.", "The highest power factor is sought among the dopings of 10¹⁷ to 10²¹ per cm³ that give the coefficient the carriers' own sign, and leave the Fermi level within 0.5 eV of the gap. At 900 K it is still rising at one of those limits. At 900 K its coefficient is under 100 μV/K in size, so the carriers' own conduction of heat would leave a poor thermoelectric."]}, "run_times": {"this_property": ["r²SCAN single point, 2 runs (8 atoms): 8 s (4×4×4 k-mesh) and 18 s (200 k-points) on 4 vCPUs (AMD EPYC).", "r²SCAN single point with band energies, 3 runs (8 atoms, 128 k-points): from 11 s (bands at 3 k-points) to 29 s (bands at 97 k-points) on 4 vCPUs (AMD EPYC), summing to 53 s.", "r²SCAN+SOC single point with band energies, 8 runs (8 atoms, 5×5×5 k-mesh): from 9 s (bands at 3 k-points) to 46 s (bands at 113 k-points) on 16 vCPUs (AMD EPYC), summing to 2.1 min.", "Gaussian-process model of a hybrid's correction to the bands, 3 runs: 1 to 2 s each on 4 vCPUs (Intel Xeon), summing to 5 s.", "HSE06+SOC single point with band energies, 2 runs (8 atoms, 16 k-points, light settings): 2.4 min (bands at 18 k-points) and 2.7 min (bands at 14 k-points) on 16 vCPUs (AMD EPYC).", "BoltzTraP2, band interpolation and Boltzmann transport (8 atoms, 8 bands, 156 irreducible k-points): 17 s on 4 vCPUs (Intel Xeon).", "BoltzTraP2, band interpolation and search for valleys (8 atoms, 8 bands, 156 irreducible k-points): 15 s on 4 vCPUs (Intel Xeon).", "Together these used 2.0 vCPU-hours."]}}